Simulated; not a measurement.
{"formula": "Sc2Mn2GeSiC", "space_group": "Cm", "property": "magnetocrystalline anisotropy and orbital moments", "method": {"name": "r²SCAN with spin–orbit coupling, in the projected form, by second variation, summed by tetrahedra, without the spins' canting", "program": "dft", "known_error": "On 20 ferromagnetic metals in our tests, given their measured structures and orders, it had the measured easy direction for 16 and the anisotropy constant within a factor of two for 10, but another order can reverse its sign. r²SCAN has no unique form for spins that can tilt. On 60 random magnets with small cells, in the DFT code but with smearing, older PAW data and coarser k-meshes, the spin–orbit part in its multicollinear form, which we trust less, differed from the projected form's by a median of 21%, and had the other sign for 6."}, "notes": ["The anisotropy is for 0 K, and includes the dipolar energy. We haven't tested the orbital moments against measurements.", "The remaining notes are on the crystal's structure and ground state.", "r²SCAN can give a metal moments that are too large, or that the real one lacks, and can choose the wrong order."], "values": {"anisotropy_constant_MJ_per_m3": 0.09, "anisotropy_energy_meV_per_magnetic_atom": 0.029, "easy_axis": "b", "hard_axis": "[1 0 0.56]", "direction_is_clear_of_the_k_point_error": true, "orbital_moments_μB": {"spins along b": {"Mn1": 0.006, "Mn2": 0.008}, "spins along [0.19 0 1]": {"Mn1": 0.005, "Mn2": 0.008}}}, "structure": {"cell": {"a": 10.533, "b": 3.614, "c": 6.738, "beta": 125.88}, "sites": [["Sc", "2a", 0, 0, 0], ["Sc", "2a", 0.1285, 0, 0.5582], ["Mn", "2a", 0.361, 0, 0.1905], ["Mn", "2a", 0.7627, 0, 0.3547], ["Ge", "2a", 0.4268, 0, 0.6178], ["Si", "2a", 0.7077, 0, 0.9451], ["C", "2a", 0.5618, 0, 0.2762]], "relaxed_in": "r²SCAN", "starting_structure": "a calculated one from the Open Quantum Materials Database"}, "ground_state": {"method": "r²SCAN", "program": "dft", "energy_above_hull_meV_per_atom": 24, "magnetic_order": "ferrimagnetic"}, "notes_on_the_results": {"notes": ["In the calculated order, spins are opposed in all of the Mn1–Mn2 pairs at 2.63 Å and in none of the Mn1–Mn1 pairs at 3.61 Å. An element's sites are numbered as they come in the structure. The real crystal's pattern can be another.", "Spin–orbit coupling is added to the collinear state by second variation. In r²SCAN the spin moments within atomic spheres are Mn1 −2.06, Mn2 2.36, Ge −0.03, Si 0.03 μB.", "The easiest direction is b. Spins along [0.19 0 1] cost 0.0292 meV per magnetic atom more, and along [1 0 0.56], the hardest, 0.1424. The barrier between the first two is K = 0.090 MJ/m³, to within about 0.044 from the k-points and how they are summed.", "In meV per magnetic atom, the energy along [0.19 0 1] less that along b is made of +0.0255 from spin–orbit coupling in second variation with smearing, −0.0018 from removing the smearing and +0.0055 from the dipolar fields between the atoms (without a sample's shape). Half the change in each element's spin–orbit energy is Sc −0.0018, Mn +0.0149, Ge +0.0108, Si +0.0005, C −0.0005. That splits what two elements cause together equally between them, and would add up to the first part if second order were exact.", "Orbital moments are means over a site's atoms, projected on orthogonalised (Löwdin) atomic orbitals, in second variation, and positive where parallel to the atom's spin.", "The dipolar part is summed over the spin density of the run without spin–orbit coupling. It leaves out each atom's field on itself, taking an atom to be all the points that lie nearest to it. With touching spheres as the atoms, it would be +0.0067 meV per magnetic atom, in place of +0.0055.", "In its projected form, r²SCAN sees the spin density only along the direction that is being tested, so a tilt of the spins away from that direction has no exchange field. Symmetry lets the spins cant when they lie along some of these directions. The projected form leaves out the energy of that canting, which can exceed the whole anisotropy, and reverse its sign.", "The finest k-mesh has 2,880 points. The directions' energies are summed on it by tetrahedra, which have no smearing but converge more slowly with the k-mesh. The density, the spin and orbital moments and the elements' shares have a Gaussian smearing of 0.1 eV. The PAW data and the cutoff, of 528 eV, are the defaults of the DFT code."]}, "run_times": {"this_property": ["r²SCAN single point (7 atoms, 360 k-points, spin-polarised): 42 s on 4 vCPUs (Intel Xeon).", "NumPy and SciPy, dipolar sum over the spin density: 3 s on 4 vCPUs (Intel Xeon).", "r²SCAN single point with force-theorem magnetic anisotropy, continued from the converged state (7 atoms, 360 k-points, 2,880-point k-mesh for the non-self-consistent bands, spin-polarised): 7.3 min on 4 vCPUs (Intel Xeon).", "Together these used 32 vCPU-minutes."]}}